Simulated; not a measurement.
{"formula": "Li4Ti3S8", "space_group": "R-3m", "property": "effective masses", "method": {"name": "r²SCAN without spin–orbit coupling or phonons, as the bare bands' conductivity masses, averaged over each edge's carriers at 300 K", "program": "The DFT code and BoltzTraP2 26.3.1"}, "notes": ["A carrier's mass is the harmonic mean over directions.", "The distance to the next band is the least at one k-point, among the states within 0.1 eV of the edge."], "caution": "Some of these results are doubtful; see the notes after them.", "values": {"electron_mass_mₑ": 0.67, "electron_masses_by_direction_mₑ": {"in the ab plane": 0.47, "along c": 4.7}, "electron_density_of_states_mass_mₑ": 1.5, "effective_density_of_conduction_states_at_300_K_per_cm3": 4.4e+19, "conduction_bottom_at": "Γ", "distance_to_the_next_conduction_band_eV": 0.0, "hole_mass_mₑ": 0.47, "hole_masses_by_direction_mₑ": {"in the ab plane": 0.32, "along c": 10}, "hole_density_of_states_mass_mₑ": 1.4, "effective_density_of_valence_states_at_300_K_per_cm3": 4e+19, "valence_top_at": "Γ", "distance_to_the_next_valence_band_eV": 0.0}, "structure": {"cell": {"a": 7.039, "c": 19.112}, "sites": [["Li", "3a", 0, 0, 0], ["Li", "3b", 0, 0, 0.5], ["Li", "6c", 0, 0, 0.3635], ["Ti", "9d", 0.5, 0, 0.5], ["S", "6c", 0, 0, 0.2384], ["S", "18h", 0.1597, 0.8403, 0.0939]], "relaxed_in": "r²SCAN", "starting_structure": "a calculated one from the Alexandria database"}, "ground_state": {"method": "r²SCAN", "program": "dft", "energy_above_hull_meV_per_atom": 36, "magnetic_order": "none"}, "notes_on_the_results": {"notes": ["Two bands meet at the conduction bottom, to within 5 meV.", "Two bands meet at the valence top, to within 5 meV.", "The gap of these bands, 0.46 eV, is well under HSE06's with spin–orbit coupling, 0.97, so their edges may be other states than the real ones, or have other shapes.", "The remaining notes are on the crystal's structure and ground state.", "In r²SCAN, a gap as narrow as this crystal's is often half the real one, or less."], "on_the_method": {"known_error": "These bands' gap is far from HSE06's, which our tests don't cover, and a light band's mass can then be off by a factor of two or more."}}, "run_times": {"this_property": ["r²SCAN single point with band energies (15 atoms, 108 k-points, bands at 32 k-points): 7 s on 4 vCPUs (AMD EPYC).", "r²SCAN single point with band energies, 5 runs (15 atoms, 108 k-points): from 6 s (bands at 156 k-points) to 18 s (bands at 320 k-points) on 16 vCPUs, summing to 61 s.", "BoltzTraP2, band interpolation and Boltzmann transport (15 atoms, 5 bands, 661 irreducible k-points): 18 s on 4 vCPUs (AMD EPYC).", "Together these used 18 vCPU-minutes."]}}